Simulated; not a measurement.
{"formula": "Ba2Sr2Bi2S", "space_group": "I4/mmm", "property": "phonon spectrum", "method": {"name": "harmonic phonons by finite displacements in r²SCAN+rVV10", "program": "Our DFT code for the forces and phonopy 4.13 for the interpolation, with our own scripts for the force constants and sums", "known_error": "In our tests of r²SCAN, 11 of 136 crystals with a measured structure had an imaginary mode, and in 7 crystals whose lowest mode was at 20i to 73i cm⁻¹, VASP's lay within 9 cm⁻¹ of it."}, "notes": ["The force constants are from frozen waves at 4 distinct wavevectors, on a superlattice that is at least 11 Å across.", "The LO–TO splitting is from Born charges and ε∞ found by perturbation theory in our DFT code with r²SCAN.", "The optical frequencies at Γ are without the shift of the longitudinal modes.", "The zone's boundary is listed only where a wave doubles the cell.", "The dispersion's lines are in the reciprocal axes of the conventional cell, and run from Γ up to the wave that doubles the primitive cell. A point with * is interpolated, which is least sure for the lowest branches, and can make a real mode imaginary. At ζ = 0 the longitudinal modes have their shift for that direction.", "A negative frequency is an imaginary one.", "Wavevectors q are in the reciprocal axes of the conventional cell.", "The vibrations are calculated without spin–orbit coupling, which can shift them with such heavy atoms.", "The remaining notes are on the crystal's structure and ground state.", "The ground state's two gaps alone don't show whether spin–orbit coupling has inverted the bands.", "Without spin–orbit coupling, the gap in r²SCAN+rVV10 of a compound of Pb, Bi or Po can be far wider than the real one, as it is in PbTe and Bi₂Te₃.", "With spin–orbit coupling a gap in r²SCAN+rVV10 is usually too narrow, unless the bands are inverted, so it needn't be nearer the real one than the gap without."], "caution": "Some of these results are doubtful; see the notes after them.", "values": {"has_imaginary_modes": true, "most_imaginary_frequency_cm-1": -30, "most_imaginary_at": "q = (1/2, 1/2, 0)", "highest_frequency_cm-1": 338, "optical_frequencies_at_gamma_cm-1": [31, 31, 44, 44, 52, 52, 57, 65, 65, 75, 82, 98, 104, 104, 113, 155, 327, 327], "highest_longitudinal_frequency_at_gamma_cm-1": 338, "frequencies_at_zone_boundary_cm-1": {"q = (1/2, 1/2, 0)": [-30, -17, 29, 31, 48, 51, 53, 54, 56, 62, 63, 72, 77, 88, 96, 119, 158, 179, 225, 309, 310], "q = (0, 0, 1)": [21, 21, 30, 30, 42, 42, 49, 49, 57, 59, 59, 65, 65, 72, 104, 104, 115, 116, 176, 327, 327], "q = (1/2, 0, 1/2)": [30, 37, 41, 42, 42, 44, 54, 55, 57, 60, 66, 74, 87, 91, 96, 96, 103, 155, 204, 313, 329]}, "dispersion_cm-1": {"(ζ, 0, 0)": {"ζ = 0": [0, 0, 0, 31, 44, 44, 45, 52, 52, 57, 65, 75, 82, 85, 98, 104, 113, 114, 155, 327, 338], "ζ = 1/4*": [23, 26, 36, 38, 42, 44, 49, 49, 50, 66, 69, 72, 82, 95, 97, 100, 108, 154, 156, 328, 329], "ζ = 1/2*": [28, 37, 41, 41, 44, 45, 51, 52, 59, 63, 65, 74, 88, 89, 96, 98, 103, 155, 204, 313, 329], "ζ = 3/4*": [21, 32, 34, 43, 45, 45, 46, 52, 59, 61, 61, 69, 78, 82, 101, 105, 110, 155, 162, 325, 328], "ζ = 1": [21, 21, 30, 30, 42, 42, 49, 49, 57, 59, 59, 65, 65, 72, 104, 104, 115, 116, 176, 327, 327]}, "(ζ, ζ, 0)": {"ζ = 0": [0, 0, 0, 31, 44, 44, 45, 52, 52, 57, 65, 75, 82, 85, 98, 104, 113, 114, 155, 327, 338], "ζ = 1/8*": [18, 25, 30, 32, 42, 45, 47, 48, 52, 62, 65, 73, 81, 92, 98, 110, 114, 127, 154, 325, 336], "ζ = 1/4*": [28, 29, 36, 39, 39, 43, 48, 51, 51, 61, 69, 73, 80, 96, 102, 106, 142, 155, 166, 319, 329], "ζ = 3/8*": [-16, 10, 32, 35, 47, 48, 51, 51, 55, 62, 66, 76, 76, 92, 96, 115, 157, 169, 206, 312, 318], "ζ = 1/2": [-30, -17, 29, 31, 48, 51, 53, 54, 56, 62, 63, 72, 77, 88, 96, 119, 158, 179, 225, 309, 310]}, "(0, 0, ζ)": {"ζ = 0": [0, 0, 0, 31, 31, 44, 44, 52, 52, 57, 65, 65, 75, 98, 101, 104, 104, 113, 180, 327, 327], "ζ = 1/4*": [7, 7, 17, 31, 31, 43, 43, 51, 51, 57, 65, 65, 74, 92, 104, 104, 106, 114, 179, 327, 327], "ζ = 1/2*": [14, 14, 31, 31, 33, 43, 43, 50, 50, 57, 65, 65, 70, 85, 104, 104, 111, 115, 178, 327, 327], "ζ = 3/4*": [19, 19, 31, 31, 42, 42, 47, 50, 50, 57, 65, 65, 65, 76, 104, 104, 114, 116, 177, 327, 327], "ζ = 1": [21, 21, 30, 30, 42, 42, 49, 49, 57, 59, 59, 65, 65, 72, 104, 104, 115, 116, 176, 327, 327]}}, "density_of_states": {"bin_width_cm-1": 20, "percent_of_modes": [2, 13, 29, 14, 12, 9, 1, 5, 2, 1, 1, 0, 0, 0, 0, 4, 6], "percent_imaginary": 1.1}, "mean_frequency_cm-1": null, "zero_point_energy_meV_per_atom": null, "vibrational_entropy_J_per_K_mol_atoms": null, "isochoric_heat_capacity_J_per_K_mol_atoms": null}, "structure": {"cell": {"a": 5.515, "c": 18.292}, "sites": [["Ba", "4e", 0, 0, 0.1749], ["Sr", "4c", 0, 0.5, 0], ["Bi", "4e", 0, 0, 0.3694], ["S", "2a", 0, 0, 0]], "relaxed_in": "r²SCAN+rVV10", "starting_structure": "a calculated one from the Alexandria database"}, "ground_state": {"method": "r²SCAN+rVV10", "program": "our DFT code", "energy_above_hull_meV_per_atom": 17, "magnetic_order": "none"}, "notes_on_the_results": {"notes": ["There are imaginary modes at 1 of the 4 wavevectors that were calculated. The lowest calculated mode is 30i cm⁻¹ at q = (1/2, 1/2, 0). It has 100% of its kinetic energy on Sr, and moves the atoms mostly perpendicular to c. Sr moves furthest. So the crystal would distort at 0 K, unless zero-point motion prevents it. Heat can make such a structure stable, which harmonic phonons can't show.", "The sums over the modes don't count as values, since they need every mode to be real. With every imaginary mode, which is 1.1% of all, taken as a real one of the same size, the sums over the zone give a mean frequency of 98 cm⁻¹, a zero-point energy of 18.2 meV per atom, and at 298 K an entropy of 51.3 and a heat capacity of 24.2 J/(K·mol of atoms). The lowest gap in the spectrum runs from 225 to 309 cm⁻¹."]}, "run_times": {"this_property": ["Our DFT code, r²SCAN+rVV10 single point (7 atoms, 256 k-points): 18 s on 4 vCPUs (AMD EPYC).", "Our DFT code, r²SCAN+rVV10 single point, 24 runs: from 10 s (7 atoms, 256 k-points) to 40 s (14 atoms, 128 k-points) on 16 vCPUs (AMD EPYC), summing to 11 min.", "Our DFT code, r²SCAN DFPT permittivity and Born charges with their ground state (7 atoms, 100 k-points, 600-point k-mesh for the density and further k-points of its own for the field's response): 72 s on 16 vCPUs (AMD EPYC).", "phonopy, phonon spectrum and thermal properties from given force constants (7 atoms): 1 s on 4 vCPUs (AMD EPYC).", "phonopy, phonon density of states from given force constants (7 atoms): 1 s on 4 vCPUs (AMD EPYC).", "phonopy, phonon dispersion from given force constants (7 atoms): 1 s on 4 vCPUs (AMD EPYC).", "Together these used 3.3 vCPU-hours."]}}